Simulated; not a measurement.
{"formula": "Cu4S3Cl", "space_group": "Pmn2_1", "property": "relaxed structure and formation energy", "method": {"name": "r²SCAN", "program": "dft", "known_error": "On compounds other than oxides and halides in our tests, it missed measured formation enthalpies by 0.06 eV per atom and volumes by 1.6% on average. Its competing phases and elements may have used any of our builds. Put on one zero, their energies agreed within 0.13 meV per atom in nine of ten, but about one magnetic run in fifty ended in another state."}, "notes": ["A learned potential took the relaxation's first steps, and DFT finished it. No distortion of lower symmetry was looked for, except any that an order of spins or orbitals brings, so the crystal may be unstable against one.", "The hull is built from a list of measured and predicted phases of these elements, in the same method. Most of those were relaxed by a learned potential and then loosely by DFT, which in a few left the potential's cell as it was.", "In our tests the cohesive energies of 22 transition metals missed by 0.4 eV per atom on average, and a compound carries its elements' errors in proportion.", "The states at the Fermi level are averaged over about 0.1 eV.", "A label such as Cu1 counts that element's sites, in the structure's order.", "The formation energy is relative to fcc Cu, orthorhombic S₈ and Cl₂ molecules.", "Our list of phases has no other structure of this formula, so none was compared.", "r²SCAN binds monovalent Cu in halides too weakly against divalent Cu and the metal, by 0.3 to 0.5 eV for each Cu atom in our tests against measurement. So it makes the real CuCl, CuBr and CuI unstable, and halides with less Cu too stable."], "structure": {"cell": {"a": 7.218, "b": 6.398, "c": 6.232}, "sites": [["Cu", "2a", 0, 0.1595, 0], ["Cu", "2a", 0, 0.8088, 0.4535], ["Cu", "4b", 0.2325, 0.6549, 0.949], ["S", "2a", 0, 0.8272, 0.0984], ["S", "4b", 0.2491, 0.3388, 0.0957], ["Cl", "2a", 0, 0.1576, 0.5998]], "relaxed_in": "r²SCAN", "before_relaxation": {"source": "a calculated one from the Alexandria database", "space_group": "Pmn2_1", "cell": {"a": 7.331, "b": 6.445, "c": 6.244}, "sites": [["Cu", "2a", 0, 0.1564, 0], ["Cu", "2a", 0, 0.8063, 0.446], ["Cu", "4b", 0.2345, 0.654, 0.944], ["S", "2a", 0, 0.8236, 0.0892], ["S", "4b", 0.2489, 0.3363, 0.0878], ["Cl", "2a", 0, 0.1584, 0.5909]]}}, "values": {"formation_energy_eV_per_atom": -0.369, "energy_above_hull_meV_per_atom": 10, "cohesive_energy_eV_per_atom": 3.59, "band_gap_eV": 0.0, "states_at_fermi_level_per_eV_per_atom": 0.65, "unenhanced_sommerfeld_coefficient_mJ_per_K2_per_mol_of_atoms": 1.53, "density_g_per_cm3": 4.45, "volume_Å3_per_atom": 17.99, "magnetic_order": "none", "dimensions_of_bonding": 3, "is_polar": true, "nearest_neighbours_Å": {"Cu–S": 2.21, "Cu–Cl": 2.41}, "neighbours": {"Cu1": "3 S at 2.21 Å and 1 Cl at 2.49 Å [CuS₃Cl tetrahedron, angles 106 to 115°]", "Cu2": "3 S (1 at 2.22 and 2 at 2.23 Å) and 1 Cl at 2.41 Å [CuS₃Cl tetrahedron, angles 104 to 115°]", "Cu3": "3 S (2 at 2.21 and 1 at 2.22 Å) and 1 Cl at 2.46 Å [CuS₃Cl tetrahedron, angles 101 to 117°]", "S1": "4 Cu (3 at 2.21 and 1 at 2.22 Å)", "S2": "4 Cu (2 at 2.21, 1 at 2.22 and 1 at 2.23 Å)", "Cl": "4 Cu (1 at 2.41, 2 at 2.46 and 1 at 2.49 Å)"}, "shortest_distances_of_other_pairs_Å": {"Cu–Cu": 3.36}, "lowest_mixture_of_other_formulas": [{"formula": "Cu3S2Cl", "space_group": "Cc", "share_of_atoms": 0.75, "formation_energy_eV_per_atom": -0.408, "structure_is_from": "Alexandria"}, {"formula": "CuS", "space_group": "R-3m", "share_of_atoms": 0.25, "formation_energy_eV_per_atom": -0.293, "structure_is_from": "our own calculations"}], "energy_above_that_mixture_meV_per_atom": 10}, "notes_on_the_results": {"notes": ["Through its 3 S and 1 Cl, each Cu shares corners with 12 Cu (Cu–S/Cl–Cu 99 to 113°).", "The CuS in the mixture lies 8 meV per atom below a measured form, which is in space group P6_3/mmc (COD 9009723).", "The relaxed crystal is itself among the listed phases, one from Alexandria.", "No lower state came from starting with parallel or opposed spins."]}, "run_times": {"relaxation_and_ground_state": ["The learned potential PET-MAD, first guess at the structure, which DFT may not use (16 atoms): 12 s on 4 vCPUs (AMD EPYC).", "r²SCAN single point, 2 runs (16 atoms): 26 s (120 k-points, light settings) and 56 s (36 k-points, spin-polarised) on 4 vCPUs (Intel Xeon).", "r²SCAN single point, 11 runs (16 atoms): from 13 s (300 k-points) to 28 s (120 k-points, spin-polarised, light settings) on 16 vCPUs, summing to 3.4 min.", "r²SCAN relaxation (16 atoms, 150 k-points, 5 steps): 18 s on 16 vCPUs (Intel Xeon).", "r²SCAN single point with band energies (16 atoms, 160 k-points, bands at 174 k-points): 41 s on 16 vCPUs (Intel Xeon).", "Together these used 76 vCPU-minutes."]}}